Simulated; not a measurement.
{"formula": "Ca8Pt2Bi", "space_group": "C2/m", "property": "orbital make-up of the electronic states", "method": {"name": "r²SCAN, with Löwdin's projections of the states", "program": "our DFT code", "known_error": "In our tests on 61 crystals, our DFT code and VASP agreed within 0.05 eV on a centre and 1 point on a share nine times in ten, but another choice of orbitals often changes a share by 10 to 60% of itself, and typically moves a centre by 0.1 eV, or by 0.3 for an early metal's d and 0.7 for a metal's p."}, "notes": ["Our DFT code projects the states on free atoms' orbitals, made orthogonal by Löwdin's method, and our own script averages over energy, so counts and shares are approximate.", "A shell's centre is the mean energy of the middle 80% of its filled states, over all its element's atoms, and its marks are the means around their 10% and 90% points. Its count includes its share of the bonds, so a formally empty shell has one too.", "Energies are from the Fermi level, and states are counted down to −12 eV, or −17 for Bi 6s and Bi 6p. A shell may have gaps between its marks, so its centre is a mean and needn't be a level. Weight in a distant band can pull a mark far out, and the centre too.", "Densities of states are of both spins, and are converged to about 5%, except beside narrow peaks and in dips. Those at the Fermi level are averaged over about 0.1 eV, so beside a steep edge they take in its tail.", "The rest of the states lies in shells that aren't named, such as most elements' outer s, or in no orbital, as between the atoms. Most metals' empty p shells aren't projected on, so their neighbours' counts and shares take in part of that weight.", "The empty d shell of Ca is projected on for the shares, and not for the counts.", "The d shell of Ca is wide enough to take in part of the neighbours' states, so its weight at the Fermi level can be too high.", "These states are calculated without spin–orbit coupling, which would split Bi 6p and Pt 5d."], "structure": {"cell": {"a": 9.247, "b": 13.501, "c": 5.631, "beta": 103.1}, "sites": [["Ca", "4g", 0, 0.2467, 0], ["Ca", "4i", 0.3827, 0, 0.2063], ["Ca", "8j", 0.1973, 0.1369, 0.5839], ["Pt", "4h", 0, 0.3157, 0.5], ["Bi", "2a", 0, 0, 0]], "relaxed_in": "r²SCAN", "starting_structure": "a calculated one from the Alexandria database"}, "values": {"filled_shells": {"Pt 5d": {"electrons_per_atom": 9.5, "centre_eV": -3.17, "lower_mark_eV": -3.4, "upper_mark_eV": -2.9}, "Bi 6s": {"electrons_per_atom": 1.9, "centre_eV": -11.02, "lower_mark_eV": -11.1, "upper_mark_eV": -9.1}, "Bi 6p": {"electrons_per_atom": 4.9, "centre_eV": -2.56, "lower_mark_eV": -3.4, "upper_mark_eV": -1.0}}, "states_at_the_fermi_level_per_eV_per_atom": 0.51, "mean_states_per_eV_per_atom_in_ranges_from_the_fermi_level": {"−1.5 to 0 eV": 0.48, "−0.3 to 0 eV": 0.48, "0 to 0.3 eV": 0.48, "0 to 1.5 eV": 0.89}, "shares_at_the_fermi_level_percent": {"Ca 3d": 60, "Bi 6p": 3, "Pt 5d": 3, "the rest": 34}, "states_at_the_fermi_level_per_eV_per_atom_of_its_element": {"Ca 3d": 0.42, "Pt 5d": 0.081, "Bi 6s": 0.016, "Bi 6p": 0.17}}, "ground_state": {"method": "r²SCAN", "program": "our DFT code", "energy_above_hull_meV_per_atom": 76, "magnetic_order": "none"}, "notes_on_the_results": {"notes": ["Within 1.5 eV of the Fermi level the density of states, per eV and atom and averaged over about 0.1 eV, is highest (1.32) at +1.35 eV. Within 1.5 eV of the Fermi level it is lowest (0.35) at the lower end of that range."]}, "run_times": {"this_property": ["Our DFT code, r²SCAN single point with density of states, 2 runs (11 atoms, 175 k-points, 972-point k-mesh for the density of states): 51 to 59 s each on 16 vCPUs.", "Of these, the runs added for the analysis of the shells (methods run: r²SCAN) used 16 vCPU-minutes.", "Of these, the runs added for the analysis of the Fermi level (methods run: r²SCAN) used 14 vCPU-minutes.", "A calculation may also rest on runs that weren't added for it."]}}